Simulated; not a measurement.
{"material": "A free film of polar orthorhombic (Pca2₁) HfO2 with (110) faces, 8 layers of cations thick, at its crystal's own lattice, with 3 × (NH3 taken up) on each face of the cell", "series": ["A free film of polar orthorhombic (Pca2₁) HfO2 with (110) faces, 8 layers of cations thick, at its crystal's own lattice, with both faces ended alike. What changes is the ending.", "A free film of HfO2 with faces that come from the fluorite cube's {110}, 8 layers of cations thick, at its crystal's own lattice, with 3 × (NH3 taken up) on each face of the cell. What changes is the phase and its face.", "A free film of polar orthorhombic (Pca2₁) HfO2 with (110) faces, 8 layers of cations thick, at its crystal's own lattice, with n × (NH3 taken up) on each face of the cell. What changes is the number n.", "A free film of a compound in the phase polar orthorhombic (Pca2₁) with (110) faces, 8 layers of cations thick, at its crystal's own lattice, with 3 × (NH3 taken up) on each face of the cell. What changes is the compound."], "method": "Plane-wave PAW DFT in VASP 6.6.1, with static nuclei and a 600 eV cutoff, on a neutral periodic film of Hf16O32H18N6 with 14 Å of vacuum and a dipole correction. It was cut from the crystal's r²SCAN+rVV10 structure (indexed on a cell of 5.225, 5.015 and 5.038 Å at 90.0°, 90.0° and 90.0°), with a face of 5.038 × 7.242 Å at 90.0°. Energies are on a 2×1 k-mesh that is shifted off Γ. Levels are on a 2×2 one with Γ, which can miss a band's edge, and so are HSE06's energies, as differences from r²SCAN+rVV10's. One-shot HSE06 is HSE06's energy and levels on r²SCAN+rVV10's orbitals, without self-consistency. There is no vibrational energy, substrate or electrode. The learned potential PET-MAD, with an electrostatic term of ours, relaxed 1269 arrangements of a face on 2 cuts of the crystal, with the inside held, and then 64 whole films. With its steps, r²SCAN+rVV10 relaxed 3 structures, and this is the lowest that keeps the phase. The others ended +0.05 and +0.10 eV from it. No larger cell was searched, and no other phase unless the film fell into it. Every atom was free, with no symmetry. The other functionals' values are single points on that structure and on its crystal's. By our own marks, a film keeps its phase if at most a twentieth of its middle layers' bonds break, as few are new, and as vectors they lie within 0.35 Å of the crystal's on average. A bond that moves by over 1.2 Å counts as broken.", "known_errors": ["r²SCAN+rVV10's adsorption energies of water, with no vibrations, against 10 heats measured on oxides' powders: 39% off on average (our mark is 25%), and 10 are too large in size; the changes between them are 59% off (mark 50%), and 26 of 33 go the right way. This missed our marks.", "r²SCAN+rVV10's adsorption energies of water and ammonia, with no vibrations, against 6 from thermal desorption off single faces of TiO2 and MgO: 24% off on average (our mark is 25%), and 5 are too large in size; the changes between them are 40% off (mark 50%), and 6 of 6 go the right way. This met our marks.", "r²SCAN+rVV10's surface energies with water, against 7 measured on powders: 62% off on average (our mark is 25%), and 0 are too large in size; the changes between them are 92% off (mark 50%), and 13 of 17 go the right way. This missed our marks.", "The crystals' ionisation energies in HSE06, one-shot or self-consistent, against 9 from photoemission on oxides and GaN: 7% off on average (our mark is 10%), and 3 are too large in size; the changes between them are 71% off (mark 50%), and 24 of 27 go the right way. This missed our marks.", "A search with twice the effort, from another seed, found a lower form, by over 0.02 J/m², in 3 of 34 films with an ending or moved ions that keep their phase. The largest gain was 0.09 J/m², or 8% of their mean surface energy.", "The records give the forms so found, but a film with no such start may have missed as much.", "With hydrogen on the faces, the levels depend on which of several nearly tied arrangements is lowest. In 33 of our first 94 watered films with several forms, those within 0.1 eV of each other differed by over 0.5 eV in the vacuum's step, and by up to 1.9 eV, or 30% of an ionisation energy.", "In PBEsol, Quantum ESPRESSO's energies for each area differ from VASP's by 1.1% on average, in 82 of our bare films.", "On average over the 348 of our bare HfO2 films that had both, one-shot HSE06 differs from self-consistent HSE06 by 0.3% in the energy for each area, +0.05 eV (+0.6%) in the ionisation energy and +0.13 eV (+2.5%) in the gap.", "Another code, our DFT code, with its own PAW files, puts the polar, antipolar and tetragonal crystals' r²SCAN+rVV10 energies over the monoclinic's within 2.1 meV per cation of VASP's, and within 3.5%."], "doubts": ["Some of these results are doubtful; see the notes after them."], "thickness_at_the_crystal's_density_nm": 1.45, "r²SCAN+rVV10_phase": "Of the 78 bonds that its middle has as cut, it has broken 0, and it has made 0 new. As vectors they lie 0.05 Å from the crystal's. The coordination there is 6.8. So it keeps its phase.", "energies": {"about": "The film's energy over that of its crystal and the gases, for the area of its two faces, so it's their mean. The cell takes up 6 NH3, as free molecules at 0 K.", "surface_energy_J_per_m2": {"r²SCAN+rVV10": 0.337, "r²SCAN": 0.298, "PBEsol": 0.197, "LDA": -0.029, "one-shot HSE06": 0.331, "spread_as_percent_of_the_main_value": 109}, "the_compound's_usual_phase": "monoclinic (P2₁/c)", "the_film's_energy_over_that_phase's_crystal_and_the_gases_meV_per_cation": {"r²SCAN+rVV10": 140.6, "r²SCAN": 146.6, "PBEsol": 116.0, "LDA": 40.3, "one-shot HSE06": 166.0}, "its_own_crystal's_part_of_that_meV_per_cation": {"r²SCAN+rVV10": 44.8, "r²SCAN": 61.7, "PBEsol": 60.0, "LDA": 48.6, "one-shot HSE06": 71.9}, "coverage": "8.22 × (NH3 taken up) per nm²", "energy_of_the_change_from_the_bare_film_eV": {"for": "each (NH3 taken up)", "r²SCAN+rVV10": -1.318, "r²SCAN": -1.157, "PBEsol": -1.128, "LDA": -1.444, "one-shot HSE06": -1.018, "methods_agree_on_the_sign": "yes"}}, "r²SCAN+rVV10_stress": {"about": "The film's stress beyond its crystal's, as the mean of its two faces. It's positive where a face would shrink, and x is along the cell's first axis.", "surface_stress_N_per_m": {"xx": -2.17, "yy": 0.5, "xy": 0.0}}, "r²SCAN+rVV10_polarisation": {"cations'_mean_shift_against_the_anions_along_x_y_and_the_normal_A": {"in_the_crystal": [-0.287, 0.0, 0.0], "in_the_film's_middle": [-0.279, 0.0, 0.0]}, "about_that_shift": "The film's is the crystal's, plus the mean change in each middle cation's offset from the centre of the 8 anions that are its nearest in the unstrained crystal.", "that_shift_in_the_middle_along_the_crystal's_as_percent_of_it": 97}, "levels_eV": {"the_top's_vacuum_over_the_bottom's": {"r²SCAN+rVV10": 0.01, "r²SCAN": 0.01, "PBEsol": 0.01, "LDA": 0.01}, "about_the_edges": "Against the vacuum beside each face. The film's own edges are its last filled and first empty levels, wherever in the film they lie. The crystal's edges are those of the bulk, placed by the mean potential at the middle layers' cations, so they leave out surface states and confinement.", "the_film's_own_edges": {"r²SCAN+rVV10": {"top": {"ionisation_energy": 5.23, "electron_affinity": 0.82}, "bottom": {"ionisation_energy": 5.23, "electron_affinity": 0.82}, "gap": 4.41}, "one-shot HSE06": {"top": {"ionisation_energy": 5.95, "electron_affinity": 0.75}, "bottom": {"ionisation_energy": 5.95, "electron_affinity": 0.75}, "gap": 5.2}}, "the_crystal's_edges": {"r²SCAN+rVV10": {"top": {"ionisation_energy": 5.43, "electron_affinity": 0.42}, "bottom": {"ionisation_energy": 5.43, "electron_affinity": 0.42}, "gap": 5.01}, "one-shot HSE06": {"top": {"ionisation_energy": 6.19, "electron_affinity": -0.09}, "bottom": {"ionisation_energy": 6.18, "electron_affinity": -0.09}, "gap": 6.27}}, "change_in_the_crystal's_ionisation_energy_from_the_bare_film_as_the_faces'_mean": {"r²SCAN+rVV10": -0.81, "one-shot HSE06": -0.81, "methods_agree_on_the_sign": "yes"}}, "r²SCAN+rVV10_structure": {"about": "Coordinations are Hoppe's effective ones, with their weighted bond lengths. An anion's charge is Bader's, with its hydrogens'. A face's anions are those down to 1.2 Å under its outer layer of cations.", "space_group_within_0.05_A": "P2_1", "its_cut_leaves_two_like_faces": true, "the_crystal": {"coordination": 6.8, "bond_A": 2.131, "bader_charge_e": 2.66, "anions": ["4 O on 3 cations at 2.10 Å, -1.32 e", "4 O on 4 cations at 2.17 Å, -1.34 e"]}, "layers_of_cations_from_the_top": {"coordination": [6.4, 6.7, 6.8, 6.8, 6.8, 6.8, 6.7, 6.4], "bond_A": [2.117, 2.132, 2.126, 2.13, 2.13, 2.126, 2.133, 2.117], "bader_charge_e": [2.62, 2.65, 2.66, 2.66, 2.66, 2.66, 2.65, 2.62]}, "spacings_between_them_A": [1.479, 2.091, 1.547, 2.065, 1.547, 2.091, 1.479], "their_changes_from_the_crystal's_percent": [-5.8, 2.1, -1.5, 0.8, -1.5, 2.1, -5.9], "each_face's_anions_and_any_foreign_ones_inside": {"top": ["1 NH2 on 2 cations at 2.29 Å, -0.62 e", "1 NH3 on 0 cations, -0.00 e", "1 NH3 on 1 cation at 2.32 Å, +0.06 e", "4 O on 3 cations at 2.10 Å, -1.31 e", "1 OH on 1 cation at 2.05 Å, -0.71 e"], "bottom": ["1 NH2 on 2 cations at 2.29 Å, -0.62 e", "1 NH3 on 0 cations, -0.01 e", "1 NH3 on 1 cation at 2.32 Å, +0.06 e", "4 O on 3 cations at 2.10 Å, -1.31 e", "1 OH on 1 cation at 2.05 Å, -0.71 e"]}, "cell_A": [[5.038, 0.0, 0.0], [0.0, 7.242, 0.0], [0.0, 0.0, 33.7]], "fractional_positions": {"H": "0.2877 0.5445 0.7928; 0.0331 0.6082 0.7660; 0.8374 0.2903 0.7619; 0.5108 0.2645 0.7611; 0.6045 0.7598 0.7603; 0.7054 0.0839 0.7517; 0.2891 0.5211 0.7438; 0.1428 0.0420 0.7174; 0.2127 0.2591 0.7118; 0.7139 0.9860 0.2881; 0.6440 0.2031 0.2826; 0.7906 0.7243 0.2562; 0.2067 0.1614 0.2483; 0.1051 0.4855 0.2397; 0.0122 0.9809 0.2388; 0.3388 0.9551 0.2381; 0.5345 0.6375 0.2340; 0.7892 0.7008 0.2072", "N": "0.1754 0.5087 0.7690; 0.6833 0.2241 0.7480; 0.1261 0.1494 0.6981; 0.6275 0.0957 0.3019; 0.1846 0.0212 0.2519; 0.6770 0.7367 0.2310", "O": "0.7394 0.8107 0.7433; 0.4916 0.5150 0.6931; 0.9787 0.5069 0.6856; 0.6126 0.0094 0.6702; 0.1076 0.8090 0.6584; 0.4917 0.3019 0.6295; 0.9934 0.2742 0.6290; 0.5896 0.6886 0.6281; 0.4985 0.0037 0.5865; 0.1006 0.6081 0.5863; 0.9991 0.9833 0.5832; 0.6084 0.4866 0.5598; 0.1107 0.2799 0.5475; 0.4945 0.7805 0.5239; 0.6115 0.1551 0.5218; 0.9949 0.7645 0.5206; 0.4951 0.4805 0.4794; 0.1118 0.0898 0.4782; 0.9946 0.4644 0.4761; 0.6112 0.9651 0.4525; 0.1086 0.7583 0.4402; 0.4996 0.2618 0.4167; 0.6009 0.6369 0.4137; 0.9989 0.2413 0.4135; 0.0900 0.5563 0.3719; 0.4943 0.9709 0.3710; 0.9926 0.9432 0.3704; 0.6086 0.4362 0.3415; 0.1137 0.2357 0.3297; 0.4796 0.7382 0.3143; 0.9924 0.7304 0.3069; 0.2399 0.4347 0.2566", "Hf": "0.7433 0.7433 0.6841; 0.7345 0.2831 0.6807; 0.2446 0.5309 0.6408; 0.2541 0.0470 0.6363; 0.7484 0.2377 0.5786; 0.7451 0.7557 0.5744; 0.2463 0.0117 0.5323; 0.2449 0.5292 0.5289; 0.7451 0.7157 0.4711; 0.7464 0.2332 0.4676; 0.2456 0.4893 0.4255; 0.2488 0.0073 0.4214; 0.7549 0.1982 0.3636; 0.7453 0.7144 0.3592; 0.2355 0.9621 0.3192; 0.2440 0.5019 0.3159"}}, "notes_on_the_results": {"doubts": ["Some of its molecules are on no cation, and can turn at little cost, so its levels and the vacuum's step are those of just one of many nearly tied arrangements."]}, "run_times": ["a crystal's r²SCAN+rVV10 relaxation in VASP, with steps from PET-MAD (12 atoms): 430 s on 8 vCPUs (AMD EPYC).", "a search of the faces with the learned potential PET-MAD, 7 runs (48 to 72 atoms): 126 to 1,263 s each on 16 vCPUs (AMD EPYC, Intel Xeon).", "a film's r²SCAN+rVV10 relaxation in VASP, with steps from PET-MAD, 4 runs (48 to 72 atoms): 416 to 948 s each on 16 vCPUs (AMD EPYC).", "relaxations with the learned potential PET-MAD, 6 runs (48 to 72 atoms): 26 to 71 s each on 8 vCPUs (AMD EPYC, Intel Xeon).", "a film's single points in VASP, in r²SCAN+rVV10, r²SCAN, PBEsol and the LDA, with Bader's charges by critic2, 2 runs (48 to 72 atoms): 598 to 953 s each on 16 vCPUs (AMD EPYC).", "a film's one-shot HSE06 single point in VASP, after one in r²SCAN+rVV10, 2 runs (48 to 72 atoms): 619 to 1,185 s each on 16 vCPUs (AMD EPYC).", "a crystal's single points in VASP, in r²SCAN+rVV10, r²SCAN, PBEsol and the LDA, with Bader's charges by critic2, 2 runs (12 atoms): 138 to 257 s each on 8 vCPUs (AMD EPYC, Intel Xeon).", "a crystal's one-shot HSE06 single point in VASP, after one in r²SCAN+rVV10, 3 runs (12 atoms): 124 to 135 s each on 8 vCPUs (AMD EPYC, Intel Xeon).", "a crystal's r²SCAN+rVV10 relaxation in VASP, with steps from PET-MAD (12 atoms): 473 s on 16 vCPUs (AMD EPYC).", "a crystal's single points in VASP, in r²SCAN+rVV10, r²SCAN, PBEsol and the LDA, with Bader's charges by critic2 (12 atoms): 176 s on 16 vCPUs (AMD EPYC).", "a film's HSE06 single point in VASP, after one in r²SCAN+rVV10 (48 atoms): 3,309 s on 32 vCPUs (Intel Xeon).", "a crystal's HSE06 single point in VASP, after one in r²SCAN+rVV10 (12 atoms): 1,012 s on 32 vCPUs (AMD EPYC).", "a molecule's r²SCAN+rVV10 relaxation in VASP, and its single points in the other functionals (4 atoms): 344 s on 16 vCPUs (Intel Xeon)."]}